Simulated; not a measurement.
{"formula": "LaZrAsO", "space_group": "P4/nmm", "property": "Bader charges", "method": {"name": "r²SCAN, with Bader's analysis of the density", "program": "our DFT code", "known_error": "In our tests on over 100 crystals, our DFT code's and VASP's mean charges of an element differed by 0.01 e in the median, and by about 0.3 e at most, in perchlorates, where our DFT code's match a calculation with all the electrons."}, "notes": ["A Bader charge is not an oxidation state: in a salt it's usually smaller, and in an alloy it also counts how the atoms share the space.", "Our own script averages the atoms' charges, and gives any maximum of the density on a bond between two like atoms of a non-metal or metalloid to those atoms.", "Electrons between the atoms, as in an electride, count as an atom's unless the density has a maximum there."], "structure": {"origin_choice": 2, "cell": {"a": 4.291, "c": 9.221}, "sites": [["La", "2c", 0.25, 0.25, 0.3791], ["Zr", "2a", 0.75, 0.25, 0], ["As", "2c", 0.25, 0.25, 0.8179], ["O", "2b", 0.75, 0.25, 0.5]], "relaxed_in": "r²SCAN", "starting_structure": "a calculated one from the Open Quantum Materials Database"}, "values": {"mean_charges_e": {"La": 2.0, "Zr": 1.09, "As": -1.72, "O": -1.36}, "mean_basin_volumes_Å3": {"La": 20.6, "Zr": 18.0, "As": 32.1, "O": 14.2}}, "ground_state": {"method": "r²SCAN", "program": "our DFT code", "energy_above_hull_meV_per_atom": 144, "magnetic_order": "none"}, "run_times": {"this_property": ["Our DFT code, r²SCAN single point with Bader charges (8 atoms, 512 k-points): 40 s on 4 vCPUs (Intel Xeon)."]}}